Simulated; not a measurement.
{"formula": "ErPO4", "space_group": "I4_1/amd", "property": "the optical frequencies, with the atoms that move in each", "method": {"name": "lattice dynamics at Γ, starting from the crystal as relaxed in PBE", "program": "our DFT code", "run_in": "PBE", "as_run": ["Our DFT code calculated the vibrations at Γ by perturbation theory in PBE, for the relaxed crystal."], "in_general": "The harmonic frequencies at the zone centre of the primitive cell are calculated in the ground state's own method and magnetic order, for a metal or an insulator. They leave out the longitudinal shift, anharmonicity and the rest of the zone, so they can't show that a crystal is stable. Against 15 or more crystals' measurements, r²SCAN's and HSE06's highest frequency was typically 2 or 3% off, more if soft. Our DFT code gives the force constants, or VASP the forces on displaced atoms, from which our own scripts take them. The scripts impose the crystal's symmetry and the acoustic sum rule, and find the modes.", "caveats": ["Our PAW files hold the 4f electrons of Er in the core, as those of a trivalent ion, so its 4f moments and levels are left out unless a method treats that shell by name."]}, "notes": ["Our DFT code calculated the vibrations at Γ by perturbation theory in PBE, for the relaxed crystal."], "structure": {"origin_choice": 2, "cell": {"a": 6.918, "c": 6.013}, "sites": [["Er", "4a", 0, 0.75, 0.125], ["P", "4b", 0, 0.25, 0.375], ["O", "16h", 0, 0.0748, 0.2128]], "relaxed_in": "PBE", "starting_structure": "a measured one from the Crystallography Open Database"}, "values": {"lowest_optical_vibration_at_Γ_in_cm⁻¹": 122, "highest_vibration_at_Γ_without_the_longitudinal_shift_in_cm⁻¹": 1017}, "notes_on_the_results": {"notes": ["Optical vibrations at Γ in cm⁻¹, each with the element that has the largest share of its kinetic energy: 122 (100% O), 127 (×2, 83% Er), 134 (95% Er), 181 (×2, 78% O), 186 (×2, 48% O), 227 (100% O), 253 (55% O), 279 (×2, 74% O), 298 (67% O), 311 (100% O), 324 (×2, 97% O), 397 (100% O), 465 (100% O), 490 (×2, 73% O), 535 (100% O), 548 (×2, 79% O), 603 (66% O), 626 (70% O), 939 (100% O), 946 (×2, 58% O), 954 (100% O), 977 (×2, 59% O), 1016 (54% O), 1017 (60% O). In a polar crystal these are the transverse frequencies.", "Each element's frequency in cm⁻¹, if one of its atoms moved in every primitive cell, all in step, with the other atoms held, as a root mean square over sites and directions: Er 144, P 706 and O 570. The root mean square of all the frequencies at Γ, with the three acoustic ones as zero, is 551 cm⁻¹."]}, "run_times": {"this_calculation": ["Our DFT code, PBE DFPT Γ-point phonons with their ground state (12 atoms, 4×4×4 k-mesh): 65 s on 4 vCPUs (Intel Xeon)."]}}